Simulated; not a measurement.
{"formula": "Y4CON2", "space_group": "I4/mmm", "property": "surface energy and work function", "of": {"face": "(1 0 1)", "termination": "half a plane of YO, with YN at 1.11 Å beneath it as cut"}, "method": {"name": "r²SCAN on a slab", "program": "dft", "known_error": "In our r²SCAN tests, work functions were 0.2 eV too low on average and up to 0.7 (37 faces of 16 crystals), and five elements' mean surface energies within 21% of measurement; compounds' are untested."}, "notes": ["The surface stress is rough: in our test on one face of a metal, it went from 0.8 to 1.9 N/m with the mesh and the thickness.", "The cut leaves half of one plane on each side, and a face that ends in a whole plane can have very different values.", "The cut breaks 11.1 Y–N (2.46 to 2.47 Å), 7.4 Y–O (2.46 to 2.51 Å) and 3.7 Y–C (2.46 Å) bonds per nm², for the two new faces together.", "The slab is bare and stoichiometric. A learned potential (PET-OMat) chose its cut and starting positions, from which r²SCAN relaxed it. A reconstruction may have been missed, and no other thickness was tried."], "caution": "Some of these results are doubtful; see the notes after them.", "structure": {"cell": {"a": 4.918, "c": 9.883}, "sites": [["Y", "4c", 0, 0.5, 0], ["Y", "4e", 0, 0, 0.2465], ["C", "2a", 0, 0, 0], ["O", "2b", 0, 0, 0.5], ["N", "4d", 0, 0.5, 0.25]], "relaxed_in": "r²SCAN", "starting_structure": "a calculated one from the Alexandria database", "slab": {"atoms": 48, "thickness_A": 13.2, "surface_cell": {"a": 4.92, "b": 11.04, "gamma": 90.0}}}, "values": {"surface_energy_J_per_m2": 1.61, "work_function_eV": null, "tensile_surface_stress_averaged_over_directions_N_per_m": 0.5, "outer_atoms_move_out_from_slab_middle_A": {"O": -0.13, "Y": -0.11}}, "ground_state": {"method": "r²SCAN", "program": "dft", "energy_above_hull_meV_per_atom": 0, "magnetic_order": "none"}, "notes_on_the_results": {"notes": ["The crystal has next to no gap, but the slab has one of 0.32 eV, and its Fermi level is taken at the middle of that. So its levels are unreliable, and aren't given as values.", "Another cut of this face gives 1.63 J/m², as the mean of its two sides.", "The remaining notes are on the crystal's structure and ground state.", "The ground state's bands, in r²SCAN, touch or overlap only slightly, and that functional can close a real gap."]}, "run_times": {"this_property": ["The learned potential PET-OMat, first guess at the structure, which DFT may not use (8 atoms): 9 s on 4 vCPUs (AMD EPYC).", "The learned potential PET-OMat, screening and relaxations of candidate slabs, 3 runs (at most 112 atoms): from 28 s (1 face) to 2.6 min (12 faces) on 16 vCPUs, summing to 3.8 min.", "r²SCAN relaxation in a fixed cell, 4 runs (cell with vacuum): from 26 s (24 atoms, 64 k-points, 5 steps) to 99 s (48 atoms, 32 k-points, 6 steps) on 16 vCPUs (Intel Xeon), summing to 3.8 min.", "r²SCAN single point, 6 runs: from 19 s (24 atoms, 121 k-points, cell with vacuum) to 71 s (8 atoms, 1,782 k-points) on 16 vCPUs, summing to 4.0 min.", "r²SCAN single point, 2 runs (8 atoms): 68 s (1,815 k-points) and 82 s (1,694 k-points) on 4 vCPUs (Intel Xeon).", "r²SCAN single point with band energies, 2 runs (bands at 18 k-points, cell with vacuum): 58 s (48 atoms, 55 k-points) and 1.8 min (40 atoms, 66 k-points) on 16 vCPUs (Intel Xeon).", "Together these used 4.0 vCPU-hours.", "These runs were for 4 cuts of its faces together."]}}